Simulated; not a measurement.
{"formula": "C9H12CuN4O4", "space_group": "P-1", "property": "relaxed structure and formation energy", "method": {"name": "r²SCAN+rVV10", "program": "dft", "known_error": "On molecular and organic crystals with hydrogen in our tests, none with a Hubbard U, it put 14 formation energies 0.1 eV per atom below their measured enthalpies, and made volumes 5% too small, on average. Its competing phases and elements may have used any of our builds. Put on one zero, their energies agreed within 0.13 meV per atom in nine of ten, but about one magnetic run in fifty ended in another state."}, "notes": ["The hull is built from a list of measured and predicted phases of these elements, in the same method. Most of those were relaxed by a learned potential and then loosely by DFT, which in a few left the potential's cell as it was.", "In our tests the cohesive energies of 22 transition metals missed by 0.4 eV per atom on average, and a compound carries its elements' errors in proportion.", "The formation energy leaves out zero-point energy, which matters with so much hydrogen.", "The cohesive energy is relative to free atoms, and not to free molecules.", "An organic compound can lie far above the hull and still keep, since its bonds change only over high barriers.", "The groups are judged by their atoms' distances, and leave out bonds to metals.", "A label such as C1 counts that element's sites, in the structure's order.", "The formation energy is relative to fcc Cu, graphite, O₂ molecules, N₂ molecules and H₂ molecules.", "Our list of phases has no other structure of this formula, so none was compared.", "r²SCAN binds monovalent Cu in oxides too weakly against divalent Cu and the metal, by about 0.1 eV for each Cu atom in our test against measurement. So it makes Cu₂O unstable against CuO and Cu, though the real one is stable.", "Without a U, the gap in r²SCAN+rVV10 of a compound with moments on an open d shell can be several times too narrow.", "r²SCAN+rVV10 can choose the wrong magnetic order, or give one to a crystal that really has none."], "structure": {"cell": {"a": 6.674, "b": 7.574, "c": 11.668, "alpha": 72.95, "beta": 86.91, "gamma": 77.16}, "sites": [["Cu", "2i", 0.0744, 0.4453, 0.3424], ["C", "2i", 0.0938, 0.1404, 0.7008], ["C", "2i", 0.1796, 0.1124, 0.5311], ["C", "2i", 0.2268, 0.742, 0.9879], ["C", "2i", 0.2534, 0.6175, 0.1158], ["C", "2i", 0.256, 0.0518, 0.4273], ["C", "2i", 0.2895, 0.1563, 0.2216], ["C", "2i", 0.3498, 0.8672, 0.431], ["C", "2i", 0.3857, 0.9757, 0.218], ["C", "2i", 0.4164, 0.8295, 0.3242], ["O", "2i", 0.0896, 0.5809, 0.1713], ["O", "2i", 0.2268, 0.6234, 0.6935], ["O", "2i", 0.2795, 0.2448, 0.9491], ["O", "2i", 0.4282, 0.5582, 0.1624], ["N", "2i", 0.045, 0.3144, 0.6246], ["N", "2i", 0.1008, 0.2959, 0.515], ["N", "2i", 0.1775, 0.0094, 0.6462], ["N", "2i", 0.2276, 0.1943, 0.3241], ["H", "2i", 0.069, 0.1125, 0.7958], ["H", "2i", 0.077, 0.7519, 0.9508], ["H", "2i", 0.1535, 0.3174, 0.905], ["H", "2i", 0.2128, 0.7583, 0.6878], ["H", "2i", 0.243, 0.8837, 0.9861], ["H", "2i", 0.2605, 0.2714, 0.1397], ["H", "2i", 0.3489, 0.6876, 0.9332], ["H", "2i", 0.347, 0.5573, 0.7444], ["H", "2i", 0.3662, 0.7571, 0.5158], ["H", "2i", 0.3831, 0.3178, 0.9148], ["H", "2i", 0.4374, 0.9536, 0.1328], ["H", "2i", 0.4908, 0.6872, 0.3239]], "relaxed_in": "r²SCAN+rVV10", "before_relaxation": {"source": "a measured one from the Crystallography Open Database", "space_group": "P-1", "cell": {"a": 6.777, "b": 7.755, "c": 11.863, "alpha": 72.46, "beta": 86.76, "gamma": 76.52}, "sites": [["Cu", "2i", 0.0701, 0.4496, 0.3426], ["C", "2i", 0.0985, 0.1418, 0.696], ["C", "2i", 0.178, 0.1173, 0.529], ["C", "2i", 0.2258, 0.7332, 0.9943], ["C", "2i", 0.2479, 0.6181, 0.1232], ["C", "2i", 0.252, 0.0587, 0.425], ["C", "2i", 0.2794, 0.1636, 0.2217], ["C", "2i", 0.3439, 0.8784, 0.4285], ["C", "2i", 0.3741, 0.9867, 0.2181], ["C", "2i", 0.4081, 0.8426, 0.3227], ["O", "2i", 0.0839, 0.5844, 0.1749], ["O", "2i", 0.2278, 0.6244, 0.6931], ["O", "2i", 0.2864, 0.2458, 0.947], ["O", "2i", 0.4172, 0.5639, 0.1721], ["N", "2i", 0.0485, 0.3146, 0.6228], ["N", "2i", 0.1012, 0.2977, 0.5128], ["N", "2i", 0.1792, 0.0135, 0.6418], ["N", "2i", 0.2203, 0.2008, 0.3236], ["H", "2i", 0.0786, 0.1125, 0.7789], ["H", "2i", 0.0919, 0.7391, 0.9643], ["H", "2i", 0.171, 0.303, 0.914], ["H", "2i", 0.205, 0.739, 0.689], ["H", "2i", 0.24, 0.8591, 0.9869], ["H", "2i", 0.2554, 0.262, 0.1497], ["H", "2i", 0.3314, 0.6759, 0.9483], ["H", "2i", 0.332, 0.557, 0.734], ["H", "2i", 0.3627, 0.7814, 0.5012], ["H", "2i", 0.382, 0.308, 0.919], ["H", "2i", 0.4151, 0.9645, 0.1448], ["H", "2i", 0.4746, 0.7206, 0.3221]]}}, "values": {"formation_energy_eV_per_atom": -0.348, "energy_above_hull_meV_per_atom": 188, "cohesive_energy_eV_per_atom": 4.75, "band_gap_eV": 1.93, "gap_is_direct": false, "least_direct_gap_eV": 1.95, "density_g_per_cm3": 1.83, "volume_Å3_per_atom": 9.16, "magnetic_order": "antiferromagnetic", "kind_of_order_is_decided_in_this_method": true, "net_moment_μB_per_formula_unit": 0.0, "covalent_groups_of_non_metals_per_formula_unit": {"C7H5N4": 1, "C2H3O2": 1, "H2O": 2}, "dimensions_of_bonding": 0, "is_polar": false, "nearest_neighbours_Å": {"O–H": 0.97, "C–H": 1.08, "C–O": 1.25, "C–N": 1.33, "Cu–N": 1.96}, "neighbours": {"Cu": "3 N (1 at 1.96, 1 at 1.99 and 1 at 2.01 Å) and 2 O at 1.97 and 2.27 Å [CuN₃O₂ square pyramid]", "C1": "1 H at 1.08 Å and 2 N at 1.34 Å (N–C–N 113°)", "C2": "2 N at 1.33 and 1.34 Å and 1 C at 1.45 Å", "C3": "3 H (2 at 1.09 and 1 at 1.10 Å) and 1 C at 1.51 Å", "C4": "2 O at 1.25 and 1.28 Å (124° apart) and 1 C at 1.51 Å", "C5": "1 N at 1.35 Å and 2 C at 1.39 and 1.45 Å", "C6": "1 H at 1.08 Å, 1 N at 1.33 Å and 1 C at 1.39 Å (N–C–C 122°)", "C7, C8 and C9": "1 H at 1.08 Å and 2 C at 1.39 Å (C–C–C 118 to 119°)", "O1": "1 C at 1.28 Å and 1 Cu at 1.97 Å (C–O–Cu 125°)", "O2": "2 H at 0.97 and 0.99 Å (105° apart) and 1 Cu at 2.27 Å", "O3": "2 H at 0.97 and 0.98 Å (105° apart)", "O4": "1 C at 1.25 Å", "N1 and N2": "1 C at 1.33 to 1.34 Å, 1 N at 1.35 Å (C–N–N 106°) and 1 Cu at 1.96 to 1.99 Å", "N3": "2 C at 1.34 Å (102° apart)", "N4": "2 C at 1.33 and 1.35 Å (119° apart) and 1 Cu at 2.01 Å", "H1, H2, H5, H6, H7, H9, H11 and H12": "1 C at 1.08 to 1.10 Å", "H3, H8 and H10": "1 O at 0.97 to 0.98 Å, facing 1 O at 1.79 to 1.80 Å (O–H···O 172 to 178°)", "H4": "1 O at 0.99 Å, facing 1 N at 1.78 Å (O–H···N 168°)"}, "lowest_mixture_of_other_formulas": [{"formula": "NH4CH2O2N", "space_group": "Ibam", "share_of_atoms": 0.733, "formation_energy_eV_per_atom": -0.731, "structure_is_from": "the Materials Project"}, {"formula": "C", "share_of_atoms": 0.233}, {"formula": "Cu", "share_of_atoms": 0.033}], "energy_above_that_mixture_meV_per_atom": 188}, "measured": ["Measured at 113 K: a = 6.777 Å, b = 7.755 Å, c = 11.863 Å, α = 72.46°, β = 86.76° and γ = 76.52° (Zeitschrift für Kristallographie - New Crystal Structures 225, 181, 2010; COD 8102635). The relaxed volume is 4.9% smaller. In the measured cell, the relaxed fractional coordinates put every atom but H within 0.15 Å of its measured place, and every H within 0.26 Å. A measured place of H is often rough, above all where it was found with X-rays, which hardly see H and put it too near the atom that it is bonded to."], "notes_on_the_results": {"notes": ["DFT reaches this structure both by itself and after a learned potential has taken the relaxation's first steps. No distortion of lower symmetry was looked for, except any that an order of spins or orbitals brings, so the crystal may be unstable against one.", "The strongest bonds, judged by their lengths, form separate Cu₂C₁₈O₆N₈H₂₀ and H₂O groups, and the shortest contact between those is N–H at 1.78 Å. That joins two of one kind of part, and not parts of different kinds. Between atoms other than H it is O–N at 2.76 Å.", "The band gap is indirect, from the zone-boundary point k = (0, 0, 0.5) to the zone-boundary point k = (0, 0.5, 0.5). The least direct gap lies at the zone-boundary point k = (0, 0, 0.5). Here k is in the reciprocal axes of the conventional cell."]}, "run_times": {"relaxation_and_ground_state": ["The learned potential PET-MAD, first guess at the structure, which DFT may not use (60 atoms): 25 s on 4 vCPUs (Intel Xeon).", "r²SCAN+rVV10 single point, 25 runs: from 6 s (60 atoms, 18 k-points, light settings) to 23 s (120 atoms, 9 k-points, spin-polarised, light settings) on 16 vCPUs, summing to 6.1 min.", "r²SCAN+rVV10 relaxation, 6 runs (60 atoms, spin-polarised): from 32 s (18 k-points, 13 steps) to 87 s (90 k-points, 2 steps) on 16 vCPUs (AMD EPYC), summing to 5.9 min.", "r²SCAN+rVV10 single point with band energies, 2 runs (60 atoms, 90 k-points, spin-polarised): 3.3 min (bands at 62 k-points) and 6.6 min (bands at 105 k-points) on 16 vCPUs.", "Together these used 5.9 vCPU-hours."]}}